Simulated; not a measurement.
{"formula": "Bi14Te13S8", "space_group": "R-3", "property": "refractive index and optical absorption", "method": {"name": "r²SCAN with spin–orbit coupling, by independent particles, without excitons, local fields or phonons", "program": "dft"}, "notes": ["Optical spectrum by independent particles, in the DFT code with r²SCAN and spin–orbit coupling, on the structure that r²SCAN+rVV10 relaxed, without excitons, local fields or phonons. Each transition is smeared by 0.1 eV, which limits how well an onset is placed.", "The remaining notes are on the crystal's structure and ground state.", "The ground state's band edges weren't searched for again with spin–orbit coupling, so its gap with that may be too wide. The ground state's two gaps alone don't show whether spin–orbit coupling has inverted the bands.", "Without spin–orbit coupling, the gap in r²SCAN+rVV10 of a compound of Pb, Bi or Po can be far wider than the real one, as it is in PbTe and Bi₂Te₃.", "With spin–orbit coupling a gap in r²SCAN+rVV10 is usually too narrow, unless the bands are inverted, so it needn't be nearer the real one than the gap without."], "caution": "Some of these results are doubtful; see the notes after them.", "values": {"refractive_index_at_589_nm": null, "onset_of_direct_absorption_at_1_per_μm_eV": null}, "structure": {"cell": {"a": 11.206, "c": 30.682}, "sites": [["Bi", "6c", 0, 0, 0.3923], ["Bi", "18f", 0.0432, 0.2295, 0.2772], ["Bi", "18f", 0.052, 0.2475, 0.0613], ["Te", "3a", 0, 0, 0], ["Te", "18f", 0.0518, 0.2408, 0.8833], ["Te", "18f", 0.0618, 0.2426, 0.4509], ["S", "6c", 0, 0, 0.2323], ["S", "18f", 0.0419, 0.237, 0.666]], "relaxed_in": "r²SCAN+rVV10", "starting_structure": "a calculated one from the Materials Project"}, "ground_state": {"method": "r²SCAN+rVV10", "program": "dft", "energy_above_hull_meV_per_atom": 17, "magnetic_order": "none"}, "notes_on_the_results": {"notes": ["Since the spectrum couldn't be moved to HSE06's gap, none of the figures in these notes is given as a value.", "The coupling has inverted r²SCAN's bands, as their symmetry shows, so the gap has closed and opened again. A shift would move such a gap the wrong way. So the spectrum isn't moved to HSE06's gap. r²SCAN's least direct gap is 0.09 eV with the coupling and 0.66 without, and its band gap 0.09 and 0.66.", "Averaged over polarisations, absorption reaches 1 per μm (10⁴ cm⁻¹) at 0.09 eV, which is at the band gap of 0.09 eV, and 10 per μm at 0.98 eV. At 589 nm (2.10 eV) it is 68 per μm.", "The polarisations' onsets lie close together: their spread, from where one reaches 1 per μm to where all do, is 0.01 eV.", "Up to 7 eV, the mean ε₂ has a peak of 29 at 2.1 eV.", "With the ions held, the mean permittivity is 62.88 in the static limit, for a long-wave index of 7.93 and a birefringence of 2.939. At 589 nm the mean refractive index is 4.59 (4.40 across c and 4.97 along c), with a birefringence of 0.572. That photon's energy lies above the direct gap, so the index there is the real part of a complex one, and can change fast with the wavelength. The mean index doesn't rise from 656 nm to 486, where it is 4.93 and 3.62, so it has no Abbe number.", "Sunlight (AM1.5G) offers 69.0 mA/cm² above the band gap of 0.09 eV, of which a film 500 nm thick on a mirror, with no reflection at its front, absorbs 66.9. With only the radiative loss of a perfect absorber with that gap, the film's efficiency would be 0.2%.", "Without the coupling, by the same functional and shift, absorption would reach 1 per μm at 1.08 eV, which is 0.42 eV above its band gap of 0.66 eV; the spread between polarisations would be 0.10 eV; at 589 nm the absorption would be 53 per μm and the index 5.97; the film's efficiency would be 16.5%.", "Local fields would lower the index and the absorption most for light polarised perpendicular to its layers. With the coupling the unshifted direct gap is under 0.15 eV. In this sum one k-point at so narrow a gap stands for its whole cell of the mesh, or is missed, so the absorption near the edge and the permittivity can be out several times over."], "on_the_method": {"known_error": "Our tests don't cover a spectrum that fails its checks."}}, "run_times": {"this_property": ["r²SCAN single point, 2 runs (35 atoms): 25 s (2×2×2 k-mesh) and 33 s (50 k-points) on 4 vCPUs.", "r²SCAN single point with band energies (35 atoms, 25 k-points, bands at 34 k-points): 4 s on one H100 GPU.", "r²SCAN single point with band energies (35 atoms, 25 k-points, bands at 3 k-points): 25 s on 4 vCPUs (AMD EPYC 9R45).", "HSE06 single point with band energies (35 atoms, 2×2×2 k-mesh, bands at 1 k-point): 46 s on 32 vCPUs (AMD EPYC).", "r²SCAN+SOC single point with band energies (35 atoms, 16 k-points, with a search for the band edges over many further k-points): 71 s on 16 vCPUs (AMD EPYC).", "r²SCAN+SOC ground state and band symmetries (35 atoms, 4×4×4 k-mesh): 18 min on 16 vCPUs (AMD EPYC).", "r²SCAN+SOC single point with independent-particle optics (35 atoms, 16 k-points, 128-point k-mesh for the optics, 384 empty bands): 72 min on 32 vCPUs (AMD EPYC).", "r²SCAN single point with independent-particle optics, 2 runs (35 atoms, 192 empty bands): 7.9 min (16 k-points, 128-point k-mesh for the optics) and 27 min (50 k-points) on 16 vCPUs.", "Together these used 54 vCPU-hours and 4 s of an H100."]}}